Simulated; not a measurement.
{"formula": "BaPt2Zn3", "space_group": "Cmcm", "property": "relaxed structure and formation energy", "method": {"name": "r²SCAN", "program": "our DFT code", "known_error": "On alloys and other crystals with few anions or none in our tests, it missed measured formation enthalpies by 0.05 eV per atom and volumes by 1.5% on average. Its competing phases and elements may have used any of our builds. Put on one zero, their energies agreed within 0.13 meV per atom in nine of ten, but about one magnetic run in fifty ended in another state."}, "notes": ["A learned potential took the relaxation's first steps, and DFT finished it. No distortion of lower symmetry was looked for, except any that an order of spins or orbitals brings, so the crystal may be unstable against one.", "The values with spin–orbit coupling rest on a further run, with no atom moved. All the others leave it out. In our tests on six compounds, our DFT code and VASP differed by 0.01 eV per atom on average in the coupling's effect on the formation energy.", "The hull is built from a list of measured and predicted phases of these elements, in the same method. Most of those were relaxed by a learned potential and then loosely by DFT, which in a few left the potential's cell as it was.", "In our tests the cohesive energies of 22 transition metals missed by 0.4 eV per atom on average, and a compound carries its elements' errors in proportion.", "The states at the Fermi level are averaged over about 0.1 eV.", "A label such as Zn1 counts that element's sites, in the structure's order.", "The formation energy is relative to bcc Ba, fcc Pt and hcp Zn."], "values": {"formation_energy_eV_per_atom": -0.664, "energy_above_hull_meV_per_atom": 0, "cohesive_energy_eV_per_atom": 3.63, "band_gap_eV": 0.0, "states_at_fermi_level_per_eV_per_atom": 0.42, "unenhanced_sommerfeld_coefficient_mJ_per_K2_per_mol_of_atoms": 1.0, "density_g_per_cm3": 10.11, "volume_Å3_per_atom": 19.8, "magnetic_order": "none", "formation_energy_with_spin_orbit_eV_per_atom": -0.646, "band_gap_with_spin_orbit_eV": 0.0, "states_at_fermi_level_with_spin_orbit_per_eV_per_atom": 0.4, "dimensions_of_bonding": 3, "is_polar": false, "nearest_neighbours_Å": {"Pt–Zn": 2.56, "Zn–Zn": 2.59, "Ba–Zn": 3.3}, "neighbours": {"Ba": "11 Zn at 3.30 to 3.76 Å, 8 Pt (4 at 3.67 and 4 at 3.72 Å) and 2 Ba at 3.86 Å", "Pt": "6 Zn (2 at 2.56, 2 at 2.60 and 2 at 2.62 Å), 2 Pt at 2.81 Å and 4 Ba (2 at 3.67 and 2 at 3.72 Å)", "Zn1": "4 Zn (2 at 2.59 and 2 at 3.07 Å), 4 Pt at 2.60 Å and 3 Ba (1 at 3.34 and 2 at 3.52 Å)", "Zn2": "4 Pt (2 at 2.56 and 2 at 2.62 Å), 3 Zn (1 at 2.59 and 2 at 3.06 Å) and 4 Ba (1 at 3.30, 2 at 3.51 and 1 at 3.76 Å)"}, "lowest_mixture_of_other_formulas": [{"formula": "BaPt2Zn4", "space_group": "P4_2/mnm", "share_of_atoms": 0.7, "formation_energy_eV_per_atom": -0.591, "structure_is_by_analogy": true}, {"formula": "BaPt3Zn2", "space_group": "P6/mmm", "share_of_atoms": 0.2, "formation_energy_eV_per_atom": -0.799, "structure_is_from": "Alexandria"}, {"formula": "BaPtZn", "space_group": "P6_3/mmc", "share_of_atoms": 0.1, "formation_energy_eV_per_atom": -0.738, "structure_is_from": "OQMD"}], "energy_above_that_mixture_meV_per_atom": -17}, "structure": {"cell": {"a": 10.441, "b": 8.095, "c": 5.624}, "sites": [["Ba", "4c", 0, 0.1635, 0.25], ["Pt", "8e", 0.2988, 0, 0], ["Zn", "4c", 0, 0.5758, 0.25], ["Zn", "8g", 0.1954, 0.7726, 0.25]], "relaxed_in": "r²SCAN", "before_relaxation": {"source": "a calculated one from the Alexandria database", "space_group": "Cmcm", "cell": {"a": 10.505, "b": 8.24, "c": 5.666}, "sites": [["Ba", "4c", 0, 0.1659, 0.25], ["Pt", "8e", 0.2966, 0, 0], ["Zn", "4c", 0, 0.5718, 0.25], ["Zn", "8g", 0.1936, 0.7729, 0.25]]}}, "notes_on_the_results": {"notes": ["Another structure of this formula, one from our own calculations in space group Pnma, lies 1 meV per atom below the crystal, which counts as a tie, and has nearly the same volume.", "The relaxed crystal is itself among the listed phases, one from Alexandria.", "No lower state came from starting with parallel spins."]}, "run_times": {"relaxation_and_ground_state": ["The learned potential PET-MAD, first guess at the structure, which DFT may not use (12 atoms): 11 s on 4 vCPUs (AMD EPYC).", "Our DFT code, r²SCAN single point, 5 runs (12 atoms): from 16 s (160 k-points, light settings) to 42 s (360 k-points) on 4 vCPUs (Intel Xeon), summing to 2.5 min.", "Our DFT code, r²SCAN relaxation (12 atoms, 180 k-points, 5 steps): 45 s on 4 vCPUs (Intel Xeon Platinum 8488C).", "Our DFT code, r²SCAN single point with band energies (12 atoms, 192 k-points, bands at 171 k-points): 58 s on 4 vCPUs (AMD EPYC).", "Our DFT code, r²SCAN single point with density of states (12 atoms, 105 k-points, 840-point k-mesh for the density of states): 87 s on 4 vCPUs (Intel Xeon Platinum 8124M).", "Our DFT code, r²SCAN+SOC single point with density of states (12 atoms, 105 k-points, 840-point k-mesh for the density of states): 47 s on 16 vCPUs (AMD EPYC).", "Together these used 36 vCPU-minutes."]}}